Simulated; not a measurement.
{"formula": "TeO2", "space_group": "P2_12_12_1", "property": "point defect", "of": {"defect": "interstitial Li"}, "method": {"name": "HSE06 supercell at one k-point, with the atoms held where r²SCAN left them after a search in PBEsol, and corrected for its size", "program": "VASP 6.6.1, with our DFT code for the band gap and the permittivities, and pydefect 0.10.1 for the correction", "known_error": "This sort of defect wasn't checked systematically, but donors' levels deeper than 0.1 eV were 0.3 eV from measured ones on average, and anion vacancies' 0.5 eV."}, "notes": ["Charges from +1 to −1 were calculated, in a supercell of 48 atoms whose images lie 9.8 Å apart. There, at one mean-value k-point, away from Γ, VASP relaxed eight defect structures with PBEsol, and then, with r²SCAN, the best at each charge that the defect held. A relaxation stops, often at its first step in the second functional, once it is predicted to gain under 4 meV more in the first or 8 meV in the second, and that gain is counted. One that runs out of steps may have up to 50 meV left. The size correction (after Kumagai and Oba) uses a static permittivity of 11 to 22 by axis.", "Only its likeliest places were calculated, so a lower one may have been missed. Only the nearest neighbours are listed, so longer bonds may be left out.", "The remaining notes are on the crystal's structure and ground state.", "The gap in r²SCAN is typically 20 to 30% too narrow, by our tests.", "With spin–orbit coupling a gap in r²SCAN is usually too narrow, so it needn't be nearer the real one than the gap without."], "caution": "Some of these results are doubtful; see the notes after them.", "values": {"host_band_gap_eV": 4.25, "stable_charges": null, "transition_levels": null}, "structure": {"cell": {"a": 4.433, "b": 4.882, "c": 8.785}, "sites": [["Te", "4a", 0.1184, 0.0321, 0.3975], ["O", "4a", 0.1712, 0.2464, 0.2246], ["O", "4a", 0.2252, 0.3572, 0.5397]], "relaxed_in": "r²SCAN", "starting_structure": "a measured one from the Crystallography Open Database"}, "ground_state": {"method": "r²SCAN", "program": "our DFT code", "energy_above_hull_meV_per_atom": 0, "magnetic_order": "none"}, "notes_on_the_results": {"notes": ["VASP then ran HSE06 on four of the defect's structures and on the perfect cell, with the atoms held. Those are the states that were stable in r²SCAN or might become so, and the hybrid hasn't tested any other charge. The valence-band top is the perfect cell's highest level, moved by r²SCAN's step from its k-point to the true top, and the gap of 4.2 eV is HSE06's by our DFT code. These values leave out spin–orbit coupling, which narrows the ground state's gap by 0.13 eV.", "The study in r²SCAN has these doubts. A charge more negative than 0 would be unusual for this defect, and isn't counted. Its last electrons may be trapped on the host's atoms beside it. By this method an electron also traps itself in the perfect crystal, by 0.62 eV, so no more than the rest of its depth binds it to the defect. Whether a charge more negative than 0 is stable isn't known, since that turns on an energy that this method can't give. The hybrid ran only on its structures, so a level beside a charge of −1 isn't settled here either.", "As the Fermi level rises through the gap, the defect's charge seems to go from +1 to −1. (+1/−1) isn't settled: at a charge of 0, the study in r²SCAN, with self-interaction taken out, traps its electron, and the hybrid binds it less than that study does, and by under 0.6 eV if at all, on a structure from that study. Whatever that state's energy, the charges +1 and −1 cross 3.51 eV above the valence-band top and 0.74 eV below the conduction-band bottom, so the donor level is at least that deep. The charge of −1 may not be stable at all, since the state at a charge of 0 may lie lower.", "Counting from the valence-band top, the study from r²SCAN's energies, in the same gap, has (+1/0) at 3.33 eV; (0/−1) unsettled at 3.50 eV. That study's energy at a charge of 0 isn't plain r²SCAN's, whose self-interaction tends to spread a carrier. The trapped electron's energy is taken from its orbital, as calculated in the same structure without that carrier. Not all of that study's levels are settled.", "At a charge of +1, it has 4 O at 1.90 to 2.19 Å. At a charge of −1, it has 3 O at 1.86 to 2.09 Å, and one O atom has moved 1.0 Å off its site.", "With self-interaction taken out, the study in r²SCAN traps an electron 0.91 eV from the conduction-band bottom, at a charge of 0. Methods can differ by half an eV or more on such a carrier, even on one structure.", "At a charge of −1 at least one starting structure didn't settle, or rearranged the whole cell, and is left out.", "These further numbers aren't settled. A state at a charge of 0 isn't counted, since a carrier is bound less than in r²SCAN with its self-interaction taken out. If it is counted, then by HSE06's own states, at +1, 0 and −1, the metastable (+1/0) lies 0.48 eV below the conduction-band bottom.", "HSE06 often makes so wide a gap too narrow, by a few tenths of an eV or, in the widest, by over 2 eV, so levels may lie further from one edge or both than is given, and one just inside the true gap may be missed."]}, "run_times": {"this_property": ["Our DFT code, r²SCAN single point (12 atoms, 48 k-points): 8 s on 4 vCPUs (AMD EPYC).", "Our DFT code, HSE06 single point with band energies (12 atoms, 32 k-points, bands at 4 k-points): 43 s on 16 vCPUs (AMD EPYC).", "Our DFT code, r²SCAN single point with band energies (12 atoms, 108 k-points, bands at 4 k-points): 9 s on 4 vCPUs (AMD EPYC).", "Our DFT code, r²SCAN DFPT Γ-point phonons, permittivity and Born charges with their ground state (12 atoms, 48 k-points, further k-points of its own for the field's response): 21 s on 16 vCPUs (AMD EPYC).", "pydefect, finite-size charge corrections, 18 runs: 2 to 3 s each on 4 vCPUs, summing to 43 s.", "Its runs, timed or not, include those on the perfect crystal, and the semilocal search for the defect's structures."]}}